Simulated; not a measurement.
{"formula": "SrPdCuGa", "space_group": "R3m", "property": "plasma frequency and Fermi velocity", "method": {"name": "r²SCAN", "program": "The DFT code and BoltzTraP2 26.3.1", "known_error": "In our tests on 28 metals, its plasma frequencies missed the measured ones by 13% in the median and were mostly too high, most of all in the magnets Fe and FeSn, at 1.7 and 2.6 times the measured."}, "notes": ["BoltzTraP2 interpolated the bands from 638 irreducible k-points. The sums over the Fermi surface are at 300 K, without spin–orbit coupling. The plasma frequency is Drude's, unscreened. All electrons are taken to have one mean free path λ, which isn't calculated. Correlations that make electrons heavier are left out."], "values": {"plasma_frequency_eV": 6.06, "rms_fermi_velocity_1e5_m_per_s": 8.11, "resistivity_times_mean_free_path_1e-16_ohm_m2": 11.9, "lowest_plasma_frequency_eV": 2.94, "highest_plasma_frequency_eV": 7.13, "resistivity_times_mean_free_path_along_best_axis_1e-16_ohm_m2": 8.84, "resistivity_times_mean_free_path_along_worst_axis_1e-16_ohm_m2": 37.5}, "structure": {"cell": {"a": 4.341, "c": 15.908}, "sites": [["Sr", "3a", 0, 0, 0], ["Pd", "3a", 0, 0, 0.1928], ["Cu", "3a", 0, 0, 0.8107], ["Ga", "3a", 0, 0, 0.5044]], "relaxed_in": "r²SCAN", "starting_structure": "a calculated one from the Alexandria database"}, "ground_state": {"method": "r²SCAN", "program": "dft", "energy_above_hull_meV_per_atom": 30, "magnetic_order": "none"}, "notes_on_the_results": {"notes": ["The plasma frequency is 7.13 eV in the ab plane and 2.94 along c, with a root mean square of 6.06. On their own k-mesh, these sums have 0.46 states per eV and atom at the Fermi level.", "The resistivity times λ is 8.84 × 10⁻¹⁶ Ω m² in the ab plane and 37.5 along c, with a harmonic mean of 11.9."]}, "run_times": {"this_property": ["r²SCAN single point with band energies, 4 runs (4 atoms, 675 k-points): from 13 s (bands at 101 k-points) to 31 s (bands at 320 k-points) on 4 vCPUs (AMD EPYC), summing to 96 s.", "r²SCAN single point with band energies (4 atoms, 675 k-points, bands at 638 k-points): 10 s on 16 vCPUs (AMD EPYC).", "BoltzTraP2, band interpolation and Boltzmann transport, 3 runs (4 atoms, 4 bands): from 10 s (101 irreducible k-points) to 11 s (638 irreducible k-points) on 4 vCPUs (AMD EPYC), summing to 31 s.", "Together these used 11 vCPU-minutes."]}}